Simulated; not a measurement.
{"formula": "Y6Ir5Pd", "space_group": "Immm", "property": "optical response and colour of a metal", "method": {"name": "r²SCAN", "program": "dft", "known_error": "In our tests on 21 metals, its reflectance near 633 nm missed the measured one by 4 percentage points in the median, but by 19 to 28 in copper, TiN and AuAl₂, and in an earlier test by 38 in VN."}, "notes": ["The spectrum is that of independent particles, without local fields or spin–orbit coupling. The free electrons' damping isn't calculated, but taken as 0.1 eV. The transitions between bands are smeared by 0.1 eV, and their lifetimes, which would smooth peaks and dips, are left out.", "A reflectance is a flat surface's at normal incidence, and the colour is that of its mirror reflection in daylight. They and ε are means over polarisations. The film is free-standing and has that mean ε, and the sunlight is AM1.5G. The sphere is far smaller than the wavelength, and a value for a range is a mean over photon energy. The dip is the lowest clear local minimum from 390 to 750 nm, and its place is only rough.", "The lowest plasmon is taken as the first energy at which ε₁ rises through zero with an ε₂ under 2, or under 5 if that zero is sharp. The strongest peak of energy loss can lie far higher. Over 8 eV ε₁ often grazes zero, so the plasmon can be many eV wide, and another zero could have counted. Its energy hasn't been tested against measurement."], "structure": {"cell": {"a": 4.885, "b": 6.745, "c": 14.66}, "sites": [["Y", "4g", 0, 0.2469, 0], ["Y", "8l", 0, 0.2514, 0.3318], ["Ir", "2b", 0, 0.5, 0.5], ["Ir", "4i", 0, 0, 0.1661], ["Ir", "4j", 0.5, 0, 0.3341], ["Pd", "2c", 0.5, 0.5, 0]], "relaxed_in": "r²SCAN", "starting_structure": "a guess, made by putting other elements into another crystal's structure, and relaxing or resizing it with learned potentials"}, "values": {"unscreened_plasma_energy_of_free_electrons_eV": 4.47, "least_unscreened_plasma_energy_over_polarisations_eV": 3.48, "polarisation_of_plasmon_and_onset": "along c", "lowest_plasmon_eV": 10.98, "interband_onset_eV": null, "reflectance_percent": {"450 nm": 33, "550 nm": 50, "633 nm": 63, "650 nm": 64}, "permittivity_at_633_nm": {"ε1": -7.8, "ε2": 10}, "dip_in_reflectance": {"wavelength_nm": 440, "reflectance_percent": 33}, "interband_ε2": {"0.5 eV": 105, "0.75 eV": 60, "1 eV": 39, "1.25 eV": 25, "1.5 eV": 18, "2 eV": 9.8, "3 eV": 8.3, "5 eV": 13}, "plasmonic_quality_−ε1/ε2_at_633_nm": 0.75, "colour_CIELAB": {"L*": 77, "a*": 6, "b*": 20, "C*": 21}, "sunlight_absorbed_by_an_opaque_piece_percent": 37, "daylight_through_a_10_nm_film_percent": 45, "width_of_hyperbolic_range_eV": 0.0, "absorption_of_a_small_sphere_in_water_um2_per_um3": {"400 to 700 nm": 25, "700 to 1350 nm": 4.7}, "mean_interband_ε2_from_800_to_2500_nm": 45}, "ground_state": {"method": "r²SCAN", "program": "dft", "energy_above_hull_meV_per_atom": 0, "magnetic_order": "none"}, "notes_on_the_results": {"notes": ["The free electrons' plasma energy is 4.47 eV (4.8 along a, 3.5 along b and 5.0 along c). The plasmon is given for light polarised along c, where the crystal conducts best. That polarisation's ε₁ first rises through zero at 2.54 eV, but with an ε₂ of 6.8 that is too damped to count as a plasmon. The lowest zero that is sharp, or has little loss, is the plasmon at 10.98 eV.", "Up to 8 eV, the mean ε₂ of the transitions between bands has a local peak of 14 at 4.7 eV. For light polarised along c, the ε₂ of the transitions between bands is already over 1 at 0.3 eV, the lowest energy that is looked at, so no onset is given. A clear window, in which it stays under 1 just above the plasmon, is looked for only where the plasmon lies under 5 eV.", "At 633 nm, depending on the polarisation, it reflects 64% along a, 64% along b and 60% along c, a contrast of 4 points.", "Between 0.5 and 5 eV, a small sphere of it in water absorbs with its most prominent peak at 2.37 eV, where its cross-section for each volume is 34 μm² per μm³ and ε is −1.9 + 6.8i for the polarisation that absorbs most. By 5 eV that cross-section has risen further, to 42. The sphere's plasmon needs ε₁ near −3.5 and a small ε₂.", "From 4.72 eV to 4.86 eV, ε₁ is negative for one polarisation and positive for another. But to count as hyperbolic it has to be larger in size than ε₂ in both, and no such range is 0.05 eV wide. Within that stretch it comes nearest at 4.80 eV, where ε is 0.96 + 14i along a, −1.0 + 14i along b and 0.37 + 14i along c."]}, "run_times": {"this_property": ["r²SCAN single point with independent-particle optics (12 atoms, 243 k-points, 216 bands, k·p interpolation between the k-points): 3.6 min on 4 vCPUs (AMD EPYC)."]}}